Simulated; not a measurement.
{"formula": "Y8CuGa2", "space_group": "C2/m", "property": "Bader charges", "method": {"name": "r²SCAN, with Bader's analysis of the density", "program": "our DFT code", "known_error": "In our tests on over 100 crystals, our DFT code's and VASP's mean charges of an element differed by 0.01 e in the median, and by about 0.3 e at most, in perchlorates, where our DFT code's match a calculation with all the electrons."}, "notes": ["Sites are numbered by element in the order of the structure's list, and are given only where an element's atoms differ by 0.05 e or more.", "A Bader charge is not an oxidation state: in a salt it's usually smaller, and in an alloy it also counts how the atoms share the space.", "Our own script averages the atoms' charges, and gives any maximum of the density on a bond between two like atoms of a non-metal or metalloid to those atoms.", "Electrons between the atoms, as in an electride, count as an atom's unless the density has a maximum there."], "caution": "The crystal's structure or ground state is in some doubt; see the notes after the results.", "structure": {"cell": {"a": 18.621, "b": 4.935, "c": 6.672, "beta": 104.23}, "sites": [["Y", "4i", 0.0905, 0, 0.4572], ["Y", "4i", 0.1572, 0, 0.9782], ["Y", "4i", 0.2914, 0, 0.6786], ["Y", "4i", 0.4742, 0, 0.2132], ["Cu", "2a", 0, 0, 0], ["Ga", "4i", 0.3151, 0, 0.2527]], "relaxed_in": "r²SCAN", "starting_structure": "a calculated one from the Alexandria database"}, "values": {"mean_charges_e": {"Y": 0.95, "Cu": -2.53, "Ga": -2.52}, "charges_of_unlike_sites_e": {"Y1": 0.84, "Y2": 1.08, "Y3": 1.04, "Y4": 0.82}, "mean_basin_volumes_Å3": {"Y": 23.2, "Cu": 35.8, "Ga": 37.9}}, "ground_state": {"method": "r²SCAN", "program": "our DFT code", "energy_above_hull_meV_per_atom": 75, "magnetic_order": "ferromagnetic", "kind_of_order_is_decided_in_this_method": false}, "notes_on_the_results": {"notes": ["The remaining notes are on the crystal's structure and ground state.", "The magnetic order is undecided, since a rougher run with opposed spins, which are slight within the atomic spheres, ended near or below parallel spins and wasn't followed up. DFT often gives a metal weak moments that the real one lacks, so this one's may not be real."]}, "run_times": {"this_property": ["Our DFT code, r²SCAN single point with Bader charges (11 atoms, 320 k-points, spin-polarised): 66 s on 16 vCPUs (AMD EPYC)."]}}